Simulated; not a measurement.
{"material": "amorphous SiO₂/largely crystalline HfO₂ with an oxide layer of 75% Ti and 25% Hg", "family": "dipole layers between amorphous silica and largely crystalline hafnia", "design": {"dopant": "Ti", "codopant": "Hg", "share": 25}, "added_cations_1e14_per_cm2": {"Hg": 1.81, "Ti": 5.44}, "method": "Learned potentials made this structure. NEP89 quenched the two films, and PET-MAD relaxed them, and then, with every mass set to 25 u, melted the middle of the stack at 5000 K, held it at 3200 K for 4.5 ps, cooled it to 1400 K in 9 ps and then to 100 K, and relaxed it. r²SCAN at 500 eV (PAW, Γ point, dipole correction) then relaxed it for up to 12 steps, towards 0.12 eV/Å. Atoms tagged 0 stayed where the potentials put them, and those tagged 2 moved as one body. The undoped stacks' and crystalline oxides' values were calculated beforehand in the DFT code, with the same PAW files. A threshold shift is the vacuum step of a blank, which is the same stack with a layer of HfO₂, less this stack's.", "check_against_measurements": "This method missed its check: for six elements, differences between mean shifts were 0.32 V off, where 0.25 was allowed and predicting no change gives 0.44. That supports a large change's direction, and not its size. The other quantities are unchecked. No measured shift was compared for Hg. Measured with Ti alone, in other stacks: about +0.25 V for 1 nm of its oxide (Maeng et al., Applied Physics Letters 96, 082905, 2010).", "limits": "There is no silicon channel, gate metal or fixed charge, and the layer was put at the interface by hand. The potentials have no explicit long-range electrostatics. PET-MAD's energies favour large dipoles more than r²SCAN's do, so it probably exaggerates differences between layers. The slab's free faces can set its gap. The melt's height is fixed by an assumed volume for each oxide, which the added thickness mostly repeats.", "note": "This is one small glass. Its step scatters from glass to glass by 0.6 to 1.2 V, depending on the layer, so only the mean of many is a prediction. A state's shares are as the DFT code divides it among the atoms, and another division would give other shares.", "zero_of_the_shifts": "The blank only adds HfO₂ to HfO₂, which should shift nothing, yet its vacuum step lies 0.26 ± 0.05 V from that of the stack with no layer, for an unknown cause. So the zero of these shifts is unsure by about that much, and those from the blank were mostly more negative than the measured ones.", "threshold_shift_of_all_cells_V": {"mean": -0.39, "standard_error": 0.068, "cells": 112, "mean_from_the_stack_with_no_layer": -0.12}, "r2SCAN": {"vacuum_step_hafnia_less_silica_eV": -1.245, "slab_gap_eV": 0.977, "highest_filled_state_shares": {"O": 0.95, "Si": 0.0, "Hf": 0.05, "Ti": 0.0, "Hg": 0.0}, "lowest_empty_state_shares": {"O": 0.48, "Si": 0.02, "Hf": 0.0, "Ti": 0.04, "Hg": 0.46}, "threshold_shift_V": -0.699, "largest_force_left_eV_per_angstrom": 0.603, "dopants": {"Hg": {"effective_coordination_number": 1.94, "oxygen_bond_angstrom": 2.056, "share_of_its_oxygens_on_Si": 0.5, "share_of_its_oxygens_on_Hf": 0.0}, "Ti": {"effective_coordination_number": 4.11, "oxygen_bond_angstrom": 1.851, "share_of_its_oxygens_on_Si": 0.43, "share_of_its_oxygens_on_Hf": 0.33}}, "Si_O_Si_bridges": 42, "oxygens_on_one_Si": 12, "O_O_bonds": 0}, "structure_from_the_learned_potentials": {"cell_angstrom": [10.5, 10.5, 29.0], "elements": "O O O O O Si Si O Si Si Si Si O O O O O O Si O O O Si O Si Si O Si Si O O O O O O Si O O O O Si O O O O Si Si Si O O O Si Si Si O O O O O O O Si O O O Si O O Si Si O O Hf Hf O Hf Hf O Hf O O O O O Hf O O O O Hf O O Hf Hf Hf Hf Hf O Hf O O Hf Hf O O O O O O O O Hf O O Hf O Hf O O O O O Hf O O Hf O O O O O Hf O O O O Hf O Hf O O O Hf O Ti O O O O Ti Ti Hg O Ti O O O O O O O O Ti O Hg Ti", "tags": "1110001010101101001111000100110001011100111010110101001111011100011100002121211222111211111221211111222121112222222222212111111221222111211212221111111111111111111111", "positions_angstrom": [[7.086, 0.65, 9.92], [0.956, 8.02, 9.318], [9.39, 9.402, 13.125], [3.056, 2.138, 5.348], [9.836, 2.84, 7.641], [6.588, 8.017, 8.597], [7.853, 8.926, 13.473], [6.633, 6.939, 7.393], [2.555, 8.222, 9.267], [5.746, 5.693, 6.905], [8.298, 3.885, 12.056], [9.728, 3.36, 6.086], [9.294, 9.914, 10.554], [10.282, 1.244, 12.229], [7.892, 8.933, 8.443], [3.966, 3.497, 13.232], [4.562, 0.267, 6.515], [6.863, 2.815, 7.581], [8.095, 6.841, 11.249], [1.45, 5.985, 16.456], [8.149, 4.176, 13.64], [6.634, 7.224, 10.03], [1.737, 2.535, 6.182], [1.404, 1.349, 7.258], [3.181, 6.99, 6.761], [0.194, 6.642, 9.762], [0.522, 5.616, 8.59], [4.098, 9.515, 7.382], [10.118, 10.175, 11.928], [3.009, 1.044, 13.568], [2.936, 9.624, 8.533], [5.341, 8.984, 8.271], [10.031, 4.957, 6.212], [2.088, 2.542, 11.641], [1.696, 6.51, 6.36], [0.48, 2.385, 11.307], [3.063, 8.155, 10.807], [1.456, 7.483, 12.977], [3.284, 7.019, 8.395], [5.412, 4.876, 8.267], [3.498, 2.141, 12.483], [0.46, 1.868, 9.751], [7.648, 5.22, 11.322], [1.871, 3.975, 6.95], [7.391, 2.562, 11.711], [6.883, 3.196, 5.986], [0.363, 6.318, 12.601], [1.767, 2.108, 16.26], [3.531, 8.483, 6.259], [0.532, 5.26, 13.816], [0.426, 2.668, 5.226], [2.264, 8.632, 12.163], [5.512, 3.273, 8.381], [0.095, 1.511, 8.213], [9.145, 6.98, 9.973], [7.341, 8.058, 12.165], [9.87, 3.608, 11.545], [0.863, 5.966, 11.08], [6.562, 4.777, 5.856], [4.854, 1.44, 11.712], [1.172, 9.714, 11.729], [8.387, 10.269, 9.261], [9.449, 0.382, 8.116], [4.343, 6.039, 6.181], [8.344, 2.953, 5.378], [6.249, 1.778, 10.87], [5.59, 2.882, 9.891], [3.822, 5.456, 15.154], [0.892, 5.282, 7.052], [4.426, 1.811, 6.139], [4.299, 2.592, 7.562], [5.72, 2.302, 5.291], [7.478, 1.648, 23.344], [0.526, 2.718, 19.607], [2.225, 0.505, 23.764], [0.275, 8.083, 19.613], [3.978, 1.655, 23.344], [5.766, 6.728, 19.788], [8.378, 7.76, 16.555], [2.222, 5.758, 23.772], [0.475, 2.908, 21.765], [9.225, 8.198, 23.713], [5.704, 4.014, 20.089], [10.039, 7.142, 17.813], [4.055, 2.603, 19.67], [5.73, 0.504, 23.767], [5.969, 1.45, 19.674], [2.03, 6.793, 19.495], [2.184, 9.286, 20.128], [7.675, 2.556, 19.706], [9.364, 1.599, 19.449], [0.473, 5.434, 21.957], [3.973, 6.908, 23.341], [2.33, 0.104, 18.474], [9.226, 9.566, 22.235], [5.737, 5.153, 18.28], [7.462, 7.895, 19.658], [5.789, 9.267, 20.068], [9.148, 5.274, 18.491], [0.955, 9.16, 17.923], [9.223, 5.756, 23.774], [0.475, 1.651, 23.344], [5.727, 9.569, 22.239], [4.024, 1.194, 18.18], [5.725, 5.76, 23.771], [4.012, 3.952, 18.184], [7.463, 6.443, 17.896], [2.288, 4.064, 20.064], [7.478, 0.183, 21.946], [5.725, 2.947, 23.719], [9.226, 2.943, 23.727], [2.224, 9.572, 22.235], [2.222, 8.199, 23.707], [0.474, 8.159, 21.754], [7.476, 6.905, 23.344], [0.474, 0.186, 21.949], [9.225, 4.315, 22.252], [7.485, 2.906, 21.765], [5.722, 8.201, 23.713], [2.075, 0.525, 16.061], [3.976, 8.16, 21.755], [1.294, 1.918, 17.821], [2.396, 5.234, 18.284], [3.951, 9.219, 18.172], [0.636, 3.005, 15.517], [5.662, 10.439, 18.299], [4.066, 6.431, 18.03], [7.48, 8.155, 21.757], [3.974, 5.433, 21.958], [7.389, 8.958, 17.867], [3.979, 0.186, 21.951], [5.725, 4.321, 22.249], [2.227, 2.946, 23.719], [7.564, 8.01, 14.797], [9.192, 9.228, 20.12], [7.584, 3.905, 18.244], [0.474, 6.907, 23.341], [6.018, 4.551, 16.229], [3.956, 7.812, 19.58], [9.224, 0.5, 23.765], [6.764, 0.862, 16.991], [7.477, 5.432, 21.958], [2.222, 4.319, 22.248], [3.977, 2.908, 21.762], [0.305, 4.789, 15.545], [9.283, 4.034, 20.172], [10.087, 8.31, 15.573], [5.983, 2.634, 14.674], [3.473, 9.044, 13.169], [7.576, 3.739, 15.327], [1.05, 7.956, 16.449], [3.896, 7.09, 14.042], [8.241, 2.149, 15.496], [4.425, 3.806, 15.044], [9.08, 5.105, 16.14], [7.11, 10.34, 13.791], [3.135, 2.928, 15.983], [9.132, 6.66, 20.0], [4.904, 10.481, 15.438], [0.45, 4.335, 18.196], [2.222, 1.475, 20.021], [2.519, 8.553, 15.565], [6.668, 1.008, 15.186], [9.328, 6.723, 12.465], [5.097, 6.572, 11.666], [3.306, 10.217, 14.816]]}, "structure_after_r2SCAN": {"cell_angstrom": [10.5, 10.5, 29.0], "elements": "O O O O O Si Si O Si Si Si Si O O O O O O Si O O O Si O Si Si O Si Si O O O O O O Si O O O O Si O O O O Si Si Si O O O Si Si Si O O O O O O O Si O O O Si O O Si Si O O Hf Hf O Hf Hf O Hf O O O O O Hf O O O O Hf O O Hf Hf Hf Hf Hf O Hf O O Hf Hf O O O O O O O O Hf O O Hf O Hf O O O O O Hf O O Hf O O O O O Hf O O O O Hf O Hf O O O Hf O Ti O O O O Ti Ti Hg O Ti O O O O O O O O Ti O Hg Ti", "tags": "1110001010101101001111000100110001011100111010110101001111011100011100002121211222111211111221211111222121112222222222212111111221222111211212221111111111111111111111", "positions_angstrom": [[7.227, 0.582, 9.931], [1.092, 7.93, 9.522], [9.922, 9.001, 13.022], [3.056, 2.138, 5.348], [9.836, 2.84, 7.641], [6.588, 8.017, 8.597], [8.441, 8.64, 13.602], [6.633, 6.939, 7.393], [2.659, 8.215, 9.288], [5.746, 5.693, 6.905], [8.619, 3.574, 12.19], [9.728, 3.36, 6.086], [9.474, 9.81, 10.53], [10.592, 1.005, 12.229], [7.892, 8.933, 8.443], [4.24, 3.215, 13.309], [4.562, 0.267, 6.515], [6.863, 2.815, 7.581], [8.775, 6.411, 11.832], [2.43, 5.574, 16.429], [8.682, 3.796, 13.774], [6.561, 7.287, 10.009], [1.737, 2.535, 6.182], [1.404, 1.349, 7.258], [3.181, 6.99, 6.761], [0.447, 6.488, 9.904], [0.522, 5.616, 8.59], [4.098, 9.515, 7.382], [10.444, 9.952, 11.833], [3.22, 0.757, 13.47], [2.936, 9.624, 8.533], [5.341, 8.984, 8.271], [10.031, 4.957, 6.212], [2.343, 2.364, 11.612], [1.696, 6.51, 6.36], [0.736, 2.178, 11.303], [3.379, 8.028, 10.735], [1.939, 7.237, 12.946], [3.284, 7.019, 8.395], [5.412, 4.876, 8.267], [3.716, 1.917, 12.466], [0.586, 1.765, 9.735], [8.001, 4.998, 11.61], [1.871, 3.975, 6.95], [7.582, 2.412, 11.736], [6.883, 3.196, 5.986], [1.023, 5.908, 12.696], [2.592, 1.815, 16.374], [3.531, 8.483, 6.259], [1.475, 4.817, 13.796], [0.426, 2.668, 5.226], [2.609, 8.447, 12.109], [5.512, 3.273, 8.381], [0.095, 1.511, 8.213], [9.462, 6.82, 10.418], [7.826, 7.579, 12.475], [10.152, 3.388, 11.595], [1.252, 5.69, 11.086], [6.562, 4.777, 5.856], [5.059, 1.291, 11.668], [1.517, 9.517, 11.647], [8.49, 10.199, 9.28], [9.449, 0.382, 8.116], [4.343, 6.039, 6.181], [8.344, 2.953, 5.378], [6.419, 1.714, 10.834], [5.734, 2.853, 9.893], [5.344, 5.381, 14.804], [0.892, 5.282, 7.052], [4.426, 1.811, 6.139], [4.299, 2.592, 7.562], [5.72, 2.302, 5.291], [8.505, 1.157, 23.429], [1.503, 2.297, 19.714], [3.252, 0.014, 23.849], [1.292, 7.636, 19.696], [5.005, 1.164, 23.429], [6.76, 6.27, 19.862], [9.3, 7.477, 16.685], [3.249, 5.267, 23.857], [1.502, 2.417, 21.85], [10.252, 7.707, 23.798], [6.753, 3.536, 20.172], [11.009, 6.745, 17.836], [5.051, 2.146, 19.757], [6.757, 0.013, 23.852], [7.046, 1.013, 19.634], [3.005, 6.323, 19.533], [3.206, 8.81, 20.184], [8.684, 2.182, 19.788], [10.343, 1.191, 19.486], [1.5, 4.942, 22.042], [5.0, 6.417, 23.426], [3.331, -0.319, 18.568], [10.253, 9.075, 22.32], [6.709, 4.734, 18.41], [8.475, 7.445, 19.784], [6.776, 8.786, 20.168], [10.143, 4.864, 18.535], [1.963, 8.732, 17.969], [10.25, 5.265, 23.859], [1.502, 1.16, 23.43], [6.754, 9.078, 22.324], [5.015, 0.742, 18.258], [6.752, 5.269, 23.856], [5.024, 3.499, 18.301], [8.454, 6.067, 17.934], [3.283, 3.601, 20.123], [8.505, -0.308, 22.031], [6.752, 2.456, 23.804], [10.253, 2.452, 23.812], [3.252, 9.081, 22.32], [3.249, 7.708, 23.792], [1.501, 7.668, 21.839], [8.503, 6.414, 23.429], [1.501, -0.305, 22.034], [10.252, 3.824, 22.337], [8.512, 2.415, 21.85], [6.748, 7.71, 23.798], [2.917, 0.249, 16.108], [5.003, 7.669, 21.84], [2.278, 1.547, 17.944], [3.386, 4.754, 18.344], [4.962, 8.766, 18.247], [1.361, 2.556, 15.616], [6.65, 9.946, 18.421], [5.036, 5.979, 18.092], [8.507, 7.664, 21.842], [5.001, 4.942, 22.043], [8.449, 8.624, 18.069], [5.006, -0.305, 22.036], [6.752, 3.83, 22.334], [3.254, 2.455, 23.804], [8.342, 7.881, 15.016], [10.227, 8.765, 20.204], [8.575, 3.504, 18.249], [1.5, 6.416, 23.426], [6.823, 4.189, 16.356], [4.93, 7.35, 19.664], [10.251, 0.009, 23.85], [7.36, -0.023, 16.661], [8.504, 4.941, 22.042], [3.249, 3.828, 22.333], [5.004, 2.417, 21.847], [1.24, 4.373, 15.576], [10.288, 3.616, 20.226], [11.001, 7.942, 15.611], [6.486, 2.368, 14.629], [3.894, 8.791, 13.055], [8.378, 3.506, 15.561], [1.933, 7.531, 16.518], [4.46, 6.954, 13.998], [8.748, 1.816, 15.638], [5.134, 3.512, 14.907], [10.023, 4.681, 16.138], [7.713, 10.07, 13.655], [3.819, 2.866, 16.084], [10.15, 6.211, 20.045], [5.438, 10.369, 14.958], [1.431, 3.94, 18.229], [3.218, 1.01, 20.107], [3.383, 8.177, 15.53], [7.233, 0.681, 15.062], [9.954, 6.196, 12.915], [5.512, 6.684, 11.606], [3.819, 9.976, 14.679]]}, "run_times": ["melt and quench of 2 cells with the learned potential PET-MAD, 64 runs (166 atoms): 3,304 to 5,383 s each on 4 vCPUs (AMD EPYC, Intel Xeon).", "r²SCAN relaxation, 123 runs (166 atoms): 114 to 1,283 s each on 16 vCPUs (AMD EPYC, Intel Xeon).", "HSE06 single point, 4 runs (166 atoms): 434 to 530 s each on 16 vCPUs (AMD EPYC)."]}